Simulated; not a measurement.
{"formula": "C12H34Cl6O14Tb2", "space_group": "P-1", "property": "Bader charges", "method": {"name": "r²SCAN+rVV10, with Bader's analysis of the density", "program": "our DFT code", "known_error": "In our tests on ten compounds of lanthanides with 4f in the core, our DFT code's charge on the lanthanide was 0.03 to 0.08 e higher than VASP's, and no other element's differed by more."}, "notes": ["Sites are numbered by element in the order of the structure's list, and are given only where an element's atoms differ by 0.05 e or more.", "A Bader charge is not an oxidation state: in a salt it's usually smaller, and in an alloy it also counts how the atoms share the space.", "Our own script averages the atoms' charges, and gives any maximum of the density on a bond between two like atoms of a non-metal or metalloid to those atoms.", "The remaining notes are on the crystal's structure and ground state.", "Tb is calculated as trivalent, with its 4f electrons held in the core, so their moment and levels are left out. Its PAW file is pslibrary's, regenerated with an added f projector that was set by agreement with VASP.", "Tb's filled 4f level can really lie above the anions' bands, and narrow the gap greatly.", "The gap in r²SCAN+rVV10 is usually too narrow, unless a real 4f level lies inside it."], "structure": {"cell": {"a": 7.009, "b": 8.627, "c": 12.328, "alpha": 70.52, "beta": 77.24, "gamma": 66.94}, "sites": [["Tb", "2i", 0.129, 0.4096, 0.222], ["H", "2i", 0.0355, 0.9518, 0.3397], ["H", "2i", 0.0681, 0.6999, 0.3294], ["H", "2i", 0.0455, 0.0119, 0.1036], ["H", "2i", 0.0855, 0.7075, 0.8967], ["H", "2i", 0.138, 0.764, 0.5902], ["H", "2i", 0.1814, 0.3235, 0.5151], ["H", "2i", 0.2449, 0.1044, 0.0446], ["H", "2i", 0.2793, 0.0589, 0.4065], ["H", "2i", 0.2817, 0.5989, 0.4646], ["H", "2i", 0.3432, 0.4484, 0.6036], ["H", "2i", 0.3267, 0.9135, 0.7977], ["H", "2i", 0.3778, 0.8231, 0.1801], ["H", "2i", 0.376, 0.9981, 0.8984], ["H", "2i", 0.4761, 0.7063, 0.6702], ["H", "2i", 0.478, 0.5303, 0.7631], ["H", "2i", 0.4968, 0.3068, 0.0463], ["H", "2i", 0.5189, 0.877, 0.3185], ["C", "2i", 0.084, 0.4421, 0.542], ["C", "2i", 0.1455, 0.0674, 0.1231], ["C", "2i", 0.2175, 0.5381, 0.5497], ["C", "2i", 0.2771, 0.9311, 0.2167], ["C", "2i", 0.4179, 0.9909, 0.2598], ["C", "2i", 0.4484, 0.9227, 0.835], ["O", "2i", 0.0121, 0.6049, 0.3423], ["O", "2i", 0.0164, 0.2223, 0.1595], ["O", "2i", 0.0801, 0.67, 0.605], ["O", "2i", 0.1535, 0.8588, 0.3141], ["O", "2i", 0.2921, 0.1169, 0.3222], ["O", "2i", 0.4167, 0.2495, 0.1117], ["O", "2i", 0.4308, 0.4066, 0.2873], ["Cl", "2i", 0.2247, 0.6709, 0.0575], ["Cl", "2i", 0.2509, 0.4029, 0.8534], ["Cl", "2i", 0.2667, 0.9395, 0.5733]], "relaxed_in": "r²SCAN+rVV10", "starting_structure": "a measured one from the Crystallography Open Database"}, "values": {"mean_charges_e": {"Tb": 2.28, "H": 0.33, "C": 0.48, "O": -1.21, "Cl": -0.74}, "charges_of_unlike_sites_e": {"H1": 0.61, "H2": 0.66, "H3": 0.06, "H4": 0.62, "H5": 0.62, "H6": 0.06, "H7": 0.06, "H8": 0.63, "H9": 0.08, "H10": 0.04, "H11": 0.06, "H12": 0.09, "H13": 0.05, "H14": 0.61, "H15": 0.62, "H16": 0.63, "H17": 0.06, "O1": -1.22, "O2": -1.2, "O3": -1.21, "O4": -1.18, "O5": -1.21, "O6": -1.2, "O7": -1.26}, "mean_basin_volumes_Å3": {"Tb": 13.9, "H": 4.2, "C": 6.8, "O": 14.2, "Cl": 31.4}}, "ground_state": {"method": "r²SCAN+rVV10", "program": "our DFT code", "energy_above_hull_meV_per_atom": 134, "magnetic_order_without_4f_moments": "none"}, "run_times": {"this_property": ["Our DFT code, r²SCAN+rVV10 single point with Bader charges (68 atoms, 80 k-points): 35 s on 16 vCPUs (AMD EPYC)."]}}